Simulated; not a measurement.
{"material": "amorphous SiO₂/largely crystalline HfO₂ with an oxide layer of 50% Sr and 50% Ti", "family": "dipole layers between amorphous silica and largely crystalline hafnia", "design": {"dopant": "Sr", "codopant": "Ti", "share": 50}, "added_cations_1e14_per_cm2": {"Sr": 3.63, "Ti": 3.63}, "method": "Learned potentials made this structure. NEP89 quenched the two films, and PET-MAD relaxed them, and then, with every mass set to 25 u, melted the middle of the stack at 5000 K, held it at 3200 K for 4.5 ps, cooled it to 1400 K in 9 ps and then to 100 K, and relaxed it. r²SCAN at 500 eV (PAW, Γ point, dipole correction) then relaxed it for up to 12 steps, towards 0.12 eV/Å. Atoms tagged 0 stayed where the potentials put them, and those tagged 2 moved as one body. The undoped stacks' and crystalline oxides' values were calculated beforehand in the DFT code, with the same PAW files. A threshold shift is the vacuum step of a blank, which is the same stack with a layer of HfO₂, less this stack's.", "check_against_measurements": "This method missed its check: for six elements, differences between mean shifts were 0.32 V off, where 0.25 was allowed and predicting no change gives 0.44. That supports a large change's direction, and not its size. The other quantities are unchecked. Measured with Sr alone, in other stacks: the most negative of five caps of unknown dose (Kirsch et al., Applied Physics Letters, 2008), whose shifts were 0.25 to 0.6 V in size (Sivasubramani et al., VLSI Symposium 2007). Measured with Ti alone, in other stacks: about +0.25 V for 1 nm of its oxide (Maeng et al., Applied Physics Letters 96, 082905, 2010).", "limits": "There is no silicon channel, gate metal or fixed charge, and the layer was put at the interface by hand. The potentials have no explicit long-range electrostatics. PET-MAD's energies favour large dipoles more than r²SCAN's do, so it probably exaggerates differences between layers. The slab's free faces can set its gap. The melt's height is fixed by an assumed volume for each oxide, which the added thickness mostly repeats.", "note": "This is one small glass. Its step scatters from glass to glass by 0.6 to 1.2 V, depending on the layer, so only the mean of many is a prediction. A state's shares are as the DFT code divides it among the atoms, and another division would give other shares.", "zero_of_the_shifts": "The blank only adds HfO₂ to HfO₂, which should shift nothing, yet its vacuum step lies 0.26 ± 0.05 V from that of the stack with no layer, for an unknown cause. So the zero of these shifts is unsure by about that much, and those from the blank were mostly more negative than the measured ones.", "threshold_shift_of_all_cells_V": {"mean": -0.597, "standard_error": 0.075, "cells": 128, "mean_from_the_stack_with_no_layer": -0.332}, "r2SCAN": {"vacuum_step_hafnia_less_silica_eV": -1.979, "slab_gap_eV": 3.186, "highest_filled_state_shares": {"Si": 0.03, "O": 0.94, "Hf": 0.01, "Sr": 0.0, "Ti": 0.02}, "lowest_empty_state_shares": {"Si": 0.0, "O": 0.21, "Hf": 0.05, "Sr": 0.0, "Ti": 0.73}, "threshold_shift_V": 1.127, "largest_force_left_eV_per_angstrom": 0.194, "dopants": {"Sr": {"effective_coordination_number": 5.17, "oxygen_bond_angstrom": 2.55, "share_of_its_oxygens_on_Si": 0.61, "share_of_its_oxygens_on_Hf": 0.5}, "Ti": {"effective_coordination_number": 4.62, "oxygen_bond_angstrom": 1.896, "share_of_its_oxygens_on_Si": 0.35, "share_of_its_oxygens_on_Hf": 0.59}}, "Si_O_Si_bridges": 40, "oxygens_on_one_Si": 16, "O_O_bonds": 0}, "structure_from_the_learned_potentials": {"cell_angstrom": [10.5, 10.5, 29.0], "elements": "Si O Si O O O O O O Si O O O O Si Si O Si O Si O O O O Si O Si Si O O Si O O Si Si Si O O O Si O Si O O O Si Si Si Si O O O O O O O O O O O Si Si O O Si O O Si O O O O O O O Hf Hf O O Hf O O O Hf O O Hf O Hf O O Hf O Hf O O Hf Hf O O Hf O O Hf O O O O Hf Hf Hf O O O O O Hf O Hf O O O O O O O O Hf Hf O O O Hf Hf Hf O O O O O O Hf Hf O O Sr Sr O Ti O Sr O O O O O O Sr Ti O O Ti O Ti", "tags": "00010100001101010001111001111001111101100101001000011001000111011110001111212111112121212121211111221211212122221112212222211211122122121222122211111111111111111111", "positions_angstrom": [[9.522, 5.212, 6.431], [1.116, 10.161, 7.641], [8.882, 2.516, 6.424], [1.833, 10.33, 11.633], [2.77, 6.05, 5.598], [10.26, 9.185, 12.212], [8.828, 3.955, 5.647], [6.67, 3.954, 8.997], [2.35, 8.626, 5.716], [1.227, 9.735, 6.052], [10.412, 5.063, 12.271], [2.087, 7.829, 12.612], [7.623, 1.512, 6.157], [4.46, 8.158, 10.181], [9.323, 7.994, 6.37], [3.405, 4.4, 9.176], [2.025, 3.406, 5.336], [4.542, 7.228, 8.881], [2.175, 1.933, 7.387], [3.18, 0.576, 10.999], [8.568, 0.772, 10.727], [0.579, 1.238, 9.655], [3.151, 2.074, 11.585], [5.944, 7.46, 8.063], [6.15, 8.318, 6.683], [4.427, 10.284, 11.617], [1.201, 8.788, 11.65], [10.109, 7.9, 9.457], [3.035, 0.496, 9.389], [8.635, 5.38, 7.798], [1.447, 2.0, 5.929], [6.512, 9.728, 10.202], [6.29, 2.274, 10.954], [5.411, 9.053, 11.183], [9.306, 5.426, 11.145], [2.053, 3.296, 11.652], [1.71, 0.561, 5.208], [4.306, 3.102, 9.402], [5.983, 8.17, 12.378], [3.375, 7.465, 6.167], [9.518, 6.581, 5.588], [6.672, 2.651, 12.501], [7.717, 8.217, 6.263], [4.287, 5.736, 9.522], [3.365, 7.484, 7.792], [2.111, 4.739, 6.312], [2.216, 8.004, 14.274], [8.258, 4.146, 8.774], [6.875, 0.624, 7.323], [3.033, 4.495, 7.608], [9.944, 7.774, 7.877], [8.118, 5.845, 12.159], [8.227, 3.12, 12.794], [5.924, 9.937, 6.775], [8.842, 2.826, 8.022], [9.89, 6.472, 10.109], [4.935, 7.755, 5.711], [0.576, 4.932, 6.81], [10.242, 9.147, 5.682], [8.897, 8.8, 9.99], [8.006, 10.122, 9.77], [5.836, 2.66, 9.455], [5.98, 1.523, 8.315], [1.062, 8.35, 10.078], [2.624, 0.325, 15.556], [8.942, 4.162, 10.212], [3.576, 7.282, 14.732], [1.67, 0.915, 8.539], [10.326, 1.927, 6.052], [8.086, 10.448, 8.168], [2.213, 4.216, 10.286], [3.873, 4.272, 15.113], [1.761, 4.748, 16.3], [1.304, 6.362, 20.178], [1.381, 4.779, 23.787], [0.023, 2.84, 19.771], [8.386, 6.224, 22.257], [8.577, 1.661, 20.13], [2.178, 9.617, 14.548], [6.105, 8.524, 19.804], [1.344, 8.672, 19.21], [9.41, 9.014, 18.58], [6.629, 2.388, 21.781], [10.091, 7.248, 19.432], [1.374, 2.335, 23.724], [4.309, 8.972, 19.265], [3.13, 3.631, 23.363], [10.081, 6.359, 17.726], [6.631, 3.638, 23.368], [5.637, 5.466, 17.41], [4.884, 10.029, 23.784], [3.698, 4.98, 16.954], [10.128, 7.631, 21.766], [2.962, 7.493, 19.578], [8.233, 6.366, 20.013], [8.22, 2.629, 15.545], [10.333, 0.855, 11.576], [0.079, 5.814, 15.91], [6.634, 10.358, 21.97], [8.387, 10.036, 23.781], [6.666, 1.931, 19.578], [3.134, 5.102, 21.972], [1.083, 1.117, 19.849], [3.561, 2.88, 19.716], [10.131, 10.357, 21.96], [5.318, 3.809, 19.884], [3.129, 2.381, 21.776], [0.179, 4.049, 14.63], [4.884, 0.972, 22.261], [10.134, 8.885, 23.35], [1.382, 0.969, 22.249], [10.123, 2.385, 21.77], [6.915, 1.388, 17.569], [1.735, 3.706, 19.884], [7.547, 3.61, 18.592], [8.382, 2.343, 23.733], [4.884, 6.22, 22.26], [3.721, 3.18, 17.773], [3.136, 8.883, 23.354], [6.644, 7.636, 21.775], [3.138, 7.629, 21.771], [3.136, 10.354, 21.963], [4.878, 4.781, 23.792], [2.359, 1.849, 14.952], [4.766, 1.268, 20.13], [1.384, 7.588, 23.719], [3.165, 6.746, 17.792], [0.557, 10.315, 18.399], [6.498, 5.265, 19.128], [8.394, 7.592, 23.732], [6.633, 5.108, 21.978], [9.454, 0.799, 17.474], [8.382, 0.976, 22.255], [1.383, 6.215, 22.253], [7.834, 9.96, 17.595], [4.877, 2.338, 23.737], [10.059, 3.33, 17.92], [4.889, 7.589, 23.73], [8.383, 4.786, 23.788], [10.133, 5.102, 21.967], [5.048, 6.545, 20.089], [6.639, 8.886, 23.36], [10.13, 3.632, 23.359], [1.385, 10.029, 23.774], [6.653, 1.26, 13.45], [4.571, 5.797, 12.914], [4.674, 8.423, 16.584], [6.743, 8.193, 17.966], [9.19, 4.525, 13.549], [0.661, 2.588, 12.0], [8.286, 8.024, 13.24], [8.864, 5.878, 14.79], [1.741, 0.1, 16.913], [2.482, 4.208, 12.945], [9.592, 0.766, 13.548], [4.183, 0.18, 15.887], [0.912, 7.336, 14.992], [5.27, 2.275, 15.39], [8.564, 2.498, 17.302], [6.944, 10.278, 19.441], [5.664, 3.679, 13.162], [8.18, 1.036, 14.479], [7.766, 10.024, 15.532], [2.087, 3.652, 14.701]]}, "structure_after_r2SCAN": {"cell_angstrom": [10.5, 10.5, 29.0], "elements": "Si O Si O O O O O O Si O O O O Si Si O Si O Si O O O O Si O Si Si O O Si O O Si Si Si O O O Si O Si O O O Si Si Si Si O O O O O O O O O O O Si Si O O Si O O Si O O O O O O O Hf Hf O O Hf O O O Hf O O Hf O Hf O O Hf O Hf O O Hf Hf O O Hf O O Hf O O O O Hf Hf Hf O O O O O Hf O Hf O O O O O O O O Hf Hf O O O Hf Hf Hf O O O O O O Hf Hf O O Sr Sr O Ti O Sr O O O O O O Sr Ti O O Ti O Ti", "tags": "00010100001101010001111001111001111101100101001000011001000111011110001111212111112121212121211111221211212122221112212222211211122122121222122211111111111111111111", "positions_angstrom": [[9.522, 5.212, 6.431], [1.116, 10.161, 7.641], [8.882, 2.516, 6.424], [1.838, 10.489, 11.622], [2.77, 6.05, 5.598], [10.296, 9.337, 12.191], [8.828, 3.955, 5.647], [6.67, 3.954, 8.997], [2.35, 8.626, 5.716], [1.227, 9.735, 6.052], [10.357, 5.105, 12.314], [2.164, 8.094, 12.658], [7.623, 1.512, 6.157], [4.465, 8.145, 10.212], [9.323, 7.994, 6.37], [3.393, 4.413, 9.16], [2.025, 3.406, 5.336], [4.542, 7.228, 8.881], [2.175, 1.933, 7.387], [3.188, 0.715, 10.994], [8.542, 0.778, 10.709], [0.553, 1.256, 9.625], [3.162, 2.211, 11.586], [5.944, 7.46, 8.063], [6.15, 8.318, 6.683], [4.432, 10.391, 11.572], [1.238, 8.944, 11.628], [10.138, 7.918, 9.458], [3.039, 0.555, 9.394], [8.635, 5.38, 7.798], [1.447, 2.0, 5.929], [6.513, 9.716, 10.167], [6.256, 2.299, 10.919], [5.384, 9.139, 11.161], [9.312, 5.47, 11.144], [2.03, 3.41, 11.614], [1.71, 0.561, 5.208], [4.289, 3.115, 9.368], [5.927, 8.33, 12.426], [3.375, 7.465, 6.167], [9.518, 6.581, 5.588], [6.567, 2.934, 12.38], [7.717, 8.217, 6.263], [4.279, 5.746, 9.535], [3.365, 7.484, 7.792], [2.111, 4.739, 6.312], [2.189, 8.402, 14.314], [8.258, 4.146, 8.774], [6.875, 0.624, 7.323], [3.033, 4.495, 7.608], [9.944, 7.774, 7.877], [8.119, 5.992, 12.107], [8.158, 3.273, 12.74], [5.924, 9.937, 6.775], [8.842, 2.826, 8.022], [9.991, 6.487, 10.128], [4.935, 7.755, 5.711], [0.576, 4.932, 6.81], [10.242, 9.147, 5.682], [8.894, 8.781, 10.01], [8.013, 10.115, 9.758], [5.814, 2.676, 9.421], [5.98, 1.523, 8.315], [1.077, 8.434, 10.085], [2.586, 0.888, 15.429], [8.927, 4.208, 10.219], [3.532, 7.642, 14.841], [1.67, 0.915, 8.539], [10.326, 1.927, 6.052], [8.086, 10.448, 8.168], [2.155, 4.242, 10.199], [3.846, 4.918, 14.838], [1.79, 5.458, 16.134], [1.216, 7.534, 19.956], [1.263, 6.075, 23.542], [-0.138, 4.005, 19.457], [8.269, 7.52, 22.012], [8.417, 2.962, 19.88], [2.301, 10.03, 14.526], [5.845, 9.864, 19.669], [1.239, 9.801, 19.007], [9.32, 10.196, 18.446], [6.512, 3.685, 21.536], [10.011, 8.388, 19.206], [1.257, 3.632, 23.479], [4.09, 10.201, 18.999], [3.012, 4.928, 23.118], [10.007, 7.442, 17.538], [6.513, 4.934, 23.122], [5.595, 6.776, 17.045], [4.766, 11.326, 23.538], [3.691, 6.087, 16.486], [10.01, 8.927, 21.521], [2.875, 8.616, 19.271], [8.181, 7.52, 19.813], [8.203, 3.467, 15.218], [10.311, 0.964, 11.543], [-0.014, 6.307, 16.0], [6.516, 11.654, 21.725], [8.269, 11.332, 23.536], [6.517, 3.319, 19.326], [3.016, 6.398, 21.726], [0.925, 2.304, 19.61], [3.482, 4.251, 19.468], [10.013, 11.654, 21.714], [5.255, 5.185, 19.644], [3.011, 3.677, 21.53], [0.169, 4.432, 14.676], [4.767, 2.269, 22.016], [10.016, 10.181, 23.104], [1.264, 2.266, 22.003], [10.005, 3.681, 21.524], [6.819, 2.647, 17.338], [1.562, 4.88, 19.545], [7.412, 4.91, 18.263], [8.265, 3.639, 23.488], [4.767, 7.517, 22.015], [3.833, 4.348, 17.549], [3.018, 10.18, 23.108], [6.527, 8.933, 21.53], [3.02, 8.926, 21.526], [3.018, 11.65, 21.718], [4.76, 6.078, 23.546], [2.451, 2.392, 14.728], [4.637, 2.629, 19.889], [1.266, 8.884, 23.474], [3.074, 7.724, 17.574], [0.466, 11.417, 18.227], [6.432, 6.624, 18.802], [8.276, 8.889, 23.486], [6.516, 6.405, 21.732], [9.354, 2.043, 17.403], [8.264, 2.273, 22.01], [1.266, 7.512, 22.008], [7.744, 11.158, 17.575], [4.759, 3.635, 23.492], [9.9, 4.656, 17.562], [4.772, 8.885, 23.484], [8.266, 6.083, 23.543], [10.015, 6.399, 21.722], [4.928, 7.829, 19.852], [6.522, 10.182, 23.114], [10.012, 4.929, 23.114], [1.267, 11.326, 23.529], [6.439, 1.666, 13.457], [4.436, 6.138, 12.635], [5.042, 9.165, 16.165], [6.708, 9.311, 18.006], [9.107, 4.776, 13.649], [0.659, 2.679, 11.972], [8.316, 8.187, 13.058], [8.839, 6.264, 14.759], [1.476, 0.913, 16.606], [2.422, 4.483, 12.78], [9.427, 0.949, 13.475], [4.101, 0.819, 15.937], [0.832, 7.791, 14.93], [5.128, 2.916, 15.293], [8.423, 3.651, 17.002], [6.7, 11.598, 19.23], [5.617, 4.099, 12.859], [8.099, 1.693, 14.29], [7.505, 10.97, 15.61], [2.07, 4.195, 14.588]]}, "run_times": ["melt and quench of 2 cells with the learned potential PET-MAD, 64 runs (164 atoms): 2,207 to 5,026 s each on 4 vCPUs (AMD EPYC, Intel Xeon).", "r²SCAN relaxation, 128 runs (164 atoms): 118 to 1,129 s each on 16 vCPUs (AMD EPYC, Intel Xeon).", "HSE06 single point, 4 runs (164 atoms): 443 to 894 s each on 16 vCPUs (AMD EPYC, Intel Xeon)."]}